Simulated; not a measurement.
{"compound": "Fe(C8H7)(C5H5)", "formula": "C13H12Fe", "g_per_mol": 224.1, "ligands_with_charges_guessed_from_their_bond_lengths": {"C8H7": "CC#Cc1ccc[cH-]1, bound by 5 C", "C5H5": "c1cc[cH-]c1, bound by 5 C"}, "crystal": "The start is a measured structure (at 296 K, Zora et al., 2006, doi:10.1107/S0108270106022438; COD 2015499). As it's used here, it's in P-1 and is made of molecules, with 4 C13H12Fe in a primitive cell.", "method": "Plane-wave PAW DFT in VASP 6.6.1, at 520 eV, without spin–orbit coupling. rev-vdW-DF2 relaxed the crystal, with its cell and in its starting symmetry unless a mode at Γ proved clearly unstable, and the free molecule. r²SCAN-D4, r²SCAN+rVV10 and, in all but the dearest crystals, PBE0-D4 are single points on those structures. The compound is taken to stay this crystal and to evaporate whole: melting, other crystal forms, the loss of a ligand and decomposition weren't calculated, so a value doesn't show that it can be sublimed. Each molecule is in a cube that keeps it over 9 Å from its images, with a dipole correction. The crystal's k-mesh is 2×2×2 for its energies, in a primitive cell of 9.5×10.2×11.0 Å, and repeats over at least 10.5 Å for its relaxation. PBE0's exact exchange is cut off at 7 Å in both phases. No larger or smaller molecule was tried in the vapour. Every method shares rev-vdW-DF2's harmonic vibrations. The crystal has no thermal expansion or disorder, which overstates the entropy of sublimation and the pressure. The gas is ideal, with one conformer and any mirror image. Above its melting point the real pressure is the liquid's, which is lower. The vibrations come from finite differences, of 0.007 Å in the gas and 0.007 Å in the crystal, in a cell of 208 atoms at one k-point, with Phonopy and no dipole–dipole correction. Imaginary modes count as real, and none as under 8 cm⁻¹. By our own approximation, each group that can turn has a weak further spring, so that its entropy tends to a free rotor's and doesn't grow without limit.", "known_errors": ["In a check against measurements, rev-vdW-DF2 met our marks for enthalpies and temperatures, but missed our mark for changes between like compounds. They're mostly halides, carbonyls, cyclopentadienyls and β-diketonates, with no amide or alkoxide. Some vibrations, single points and gases' shapes were redone after its first scores.", "On 69 measured crystals the enthalpy's mean error was 13% in rev-vdW-DF2, 13% in r²SCAN-D4, 19% in r²SCAN+rVV10 and 11% in PBE0-D4, with biases of +8%, +3%, +17% and +3%. Part of that is the measurements', as two of one compound differ by 13% on average, in the 39 that have several. In rev-vdW-DF2 the change between 92 like pairs was off by 14 kJ/mol (81% of its mean size), with the right sign in 40 of the 53 changes of 10 kJ/mol or more.", "On 29, the kelvins at which a measured pressure is reached were off by 8%, 12%, 8% and 12%, in that order of methods, and the pressures by a mean 1.0, 1.6, 1.0 and 1.7 powers of ten. For the 16 metal-organics, hypothetical packings included, log10 of the calculated pressure over the measured one averaged +1.2, +1.9, +0.1 and +2.4, and 9 M(acac)3's entropies of sublimation were 12 to 20% too high, which r²SCAN+rVV10's high enthalpies offset.", "Hypothetical packings were off by 24% in 25 enthalpies and 15% in 6 temperatures, in rev-vdW-DF2. The worst temperature, ZrBr4's, was off by -44%.", "A second DFT program, our DFT code, repeated 44 early crystals' static energies on the same structures. It differed by a mean 1.5% in r²SCAN+rVV10, but was always lower in rev-vdW-DF2: by 4 to 7% for compounds with carbon, and by up to 18% for halides.", "In small crystals, 680 eV (six tested) or finer grids (five) moved the static energies by 0.6% at most. Another 3 Å on the least vacuum and the mesh's least repeat (eleven) moved them by up to 0.3%, or 2% in SbI3. A larger cell for the vibrations moved six crystals' entropies by up to 1.6%, and their lowest optical modes by up to 7%, but in 39 whose first cell had forces of over 0.04 eV/Å it moved the entropy by up to 6%, and in 17 of those a low mode by 10 to 58%. ", "For a random 30 early molecules of over 35 atoms, a longer search of the gas's shapes, from another seed, gained at most 0.6 kJ/mol (0.3% of the static energy). "], "spin": {"net_unpaired_electrons": "0", "about": "No other spin of the crystal's own molecule was calculated."}, "sublimation": [{"change": "Fe(C8H7)(C5H5), crystal → Fe(C8H7)(C5H5), gas", "static_energy_kJ_per_mol": {"rev-vdW-DF2": 101.3, "r²SCAN-D4": 92.7, "r²SCAN+rVV10": 105.5, "PBE0-D4": 91.5, "range": "14.0 kJ/mol, 14% of their mean size"}, "enthalpy_at_298_K_kJ_per_mol": {"rev-vdW-DF2": 95.3, "r²SCAN-D4": 86.7, "r²SCAN+rVV10": 99.6, "PBE0-D4": 85.6, "range": "14.0 kJ/mol, 15% of their mean size"}, "entropy_at_298_K_and_1_bar_J_per_mol_K": 210, "zero_point_change_kJ_per_mol": -3.8}], "vapour_pressure_over_the_crystal": {"°C": [25, 75, 125], "log10_Pa": {"r²SCAN-D4": [0.8, 3.0, 4.6], "r²SCAN+rVV10": [-1.5, 1.0, 2.9], "PBE0-D4": [1.0, 3.1, 4.7]}, "K_at_which_it_is_133_Pa_(1_Torr)": {"rev-vdW-DF2": 360, "r²SCAN-D4": 327, "r²SCAN+rVV10": 376, "PBE0-D4": 323, "range": "53 K, 15% of their mean size"}}, "parts_of_the_first_static_energy_kJ_per_mol": {"parting_the_rigid_molecules_in_rev-vdW-DF2": 103.2, "their_relaxing_in_the_gas_in_rev-vdW-DF2": -2.0, "the_D4_term_of_r²SCAN-D4": 56.1, "the_D4_term_of_PBE0-D4": 94.9}, "in_rev-vdW-DF2": {"mean_bonds_Å": {"measured": {"Fe–C": 2.032}, "relaxed_crystal": {"Fe–C": 2.037}, "gas": {"Fe–C": 2.034}}, "crystal": {"density_g_per_cm3": 1.525, "short_contacts_between_molecules_Å": {"C···H": 2.6, "H···H": 2.13, "C···C": 3.38, "Fe···C": 4.2}, "lowest_optical_modes_at_Γ_cm-1": "23 30 34 39 42 43 47 48 50 57 57 61", "space_group": "P-1", "hall_symbol": "-P 1", "cell_Å_and_degrees": [9.488, 10.25, 11.028, 76.58, 85.479, 69.328], "fractional_sites": "Fe 0.2398 0.7409 0.4834; Fe 0.7050 0.6763 0.8792; C 0.2390 0.0983 0.6173; C 0.2501 0.0210 0.5455; C 0.2246 0.1918 0.7020; C 0.0840 0.6923 0.6063; C 0.1211 0.6052 0.5156; C 0.2196 0.6678 0.6704; C 0.2799 0.5265 0.5240; C 0.3407 0.5655 0.6196; C 0.1956 0.8464 0.3027; C 0.3550 0.7816 0.3229; C 0.1357 0.9423 0.3848; C 0.3950 0.8365 0.4180; C 0.2596 0.9384 0.4563; C 0.7873 0.2310 0.0016; C 0.7539 0.3494 0.9332; C 0.8236 0.0900 0.0828; C 0.7937 0.8232 0.9024; C 0.8684 0.6871 0.9827; C 0.6362 0.8663 0.9320; C 0.7569 0.6459 0.0619; C 0.6133 0.7565 0.0307; C 0.5644 0.7085 0.7372; C 0.7165 0.6798 0.6936; C 0.5603 0.5895 0.8339; C 0.8078 0.5431 0.7632; C 0.7110 0.4847 0.8497; H 0.2245 0.2984 0.6513; H 0.3186 0.1480 0.7695; H 0.1193 0.2075 0.7562; H 0.9732 0.7666 0.6217; H 0.0434 0.6023 0.4496; H 0.2293 0.7202 0.7432; H 0.3430 0.4533 0.4656; H 0.4585 0.5274 0.6467; H 0.1320 0.8232 0.2375; H 0.4317 0.7016 0.2762; H 0.0177 0.0057 0.3934; H 0.5068 0.8088 0.4560; H 0.7435 0.0905 0.1610; H 0.9376 0.0527 0.1233; H 0.8190 0.0102 0.0323; H 0.8455 0.8820 0.8286; H 0.9883 0.6259 0.9824; H 0.5493 0.9635 0.8854; H 0.7769 0.5464 0.1316; H 0.5050 0.7552 0.0707; H 0.4696 0.8057 0.7035; H 0.7547 0.7516 0.6210; H 0.4622 0.5789 0.8881; H 0.9289 0.4914 0.7542"}, "gas": {"Fe(C8H7)(C5H5)": {"search": "The learned potential OrbMol-v2 relaxed 16 shaken starts, with any groups turned, and no other isomer tried. DFT relaxed the shape that it has in the crystal's start, and the potential's lowest. They ended within 0.3 kJ/mol. One ring was then turned halfway to its next atom and it was relaxed again, which gained under 0.3 kJ/mol, if anything.", "ligand_atoms_at_bonding_distance": "Fe has 10 C", "dipole_D": 0.39, "symmetry_within_0.3_Å_with_its_nearly_free_rotors_taken_as_round": {"symmetry_number": 1}, "structure_Å": "Fe 0.390 -0.368 -0.537; C -1.694 1.640 2.504; C -0.809 0.985 1.988; C -2.749 2.421 3.127; C -0.079 0.893 -2.062; C 0.701 -0.210 -2.543; C -1.266 0.365 -1.458; C -0.005 -1.419 -2.236; C -1.221 -1.063 -1.565; C 2.223 -0.365 0.345; C 1.515 -1.572 0.656; C 1.438 0.741 0.798; C 0.290 -1.218 1.302; C 0.235 0.223 1.409; H -3.684 1.844 3.196; H -2.963 3.336 2.550; H -2.472 2.729 4.148; H 0.196 1.944 -2.119; H 1.671 -0.143 -3.032; H -2.036 0.944 -0.952; H 0.334 -2.430 -2.452; H -1.966 -1.756 -1.179; H 3.180 -0.300 -0.168; H 1.841 -2.583 0.418; H 1.684 1.796 0.703; H -0.482 -1.898 1.654"}}}, "doubts": ["Some of these results are doubtful; see the notes after them."], "notes_on_the_results": {"doubts": ["Free Fe(C8H7)(C5H5) has 1 mode under 15 cm⁻¹ in size. Unless it's only a group's turning, such a mode swings too far in the harmonic model, and each may overstate the pressure two to four times."]}, "run_times": ["r²SCAN single point on a molecule, to choose its spin, in VASP (26 atoms): 41 s on 16 vCPUs (AMD EPYC).", "rev-vdW-DF2 relaxation of a crystal and its cell in VASP (104 atoms): 1,537 s on 16 vCPUs (AMD EPYC).", "rev-vdW-DF2 force constants of a crystal by finite differences in VASP, 7 runs (208 atoms): 2,413 to 3,501 s each on 32 vCPUs (AMD EPYC, Intel Xeon).", "phonons and free energies from the force constants, in Phonopy (104 atoms): 4 s on 4 vCPUs (AMD EPYC).", "single points on a crystal, up to r²SCAN+rVV10, in VASP (104 atoms): 785 s on 16 vCPUs (AMD EPYC).", "single points on a crystal, up to PBE0, in VASP (104 atoms): 5,992 s on 32 vCPUs (AMD EPYC).", "rev-vdW-DF2 single point on a molecule in its crystal's shape, in VASP, 2 runs (26 atoms): 98 to 102 s each on 16 vCPUs (AMD EPYC).", "a search of a molecule's shapes, with the learned potential OrbMol-v2 (26 atoms): 53 s on 8 vCPUs (AMD EPYC).", "rev-vdW-DF2 relaxation of a molecule in VASP, 3 runs (26 atoms): 412 to 1,413 s each on 16 vCPUs (AMD EPYC, Intel Xeon).", "rev-vdW-DF2 force constants of a molecule by finite differences in VASP, 3 runs (26 atoms): 1,662 to 2,022 s each on 16 vCPUs (AMD EPYC, Intel Xeon).", "single points on a molecule, up to r²SCAN+rVV10, in VASP (26 atoms): 280 s on 16 vCPUs (AMD EPYC).", "single points on a molecule, up to PBE0, in VASP (26 atoms): 162 s on 16 vCPUs (AMD EPYC)."]}